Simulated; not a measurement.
{"title": "Cl* + H* → HCl(g), at the two atoms of one dimer (Ge–Cl and Ge–H) on Ge(001)-2×1, strained by −3.0% in its plane", "sort": "recombinative desorption", "process": "epitaxy on Ge from the vapour, or its doping, pretreatment or contamination", "equation": "Cl* + H* → HCl(g)", "surface": "Ge(001)-2×1, strained by −3.0% in its plane: rows of dimers, eight to a cell. It is clean but for the reacting site. The site is the two atoms of one dimer (Ge and Ge), of which the first bears Cl and the second H. In the equation, * marks a group on the surface.", "series": [{"series": "recombinative desorption, as the strain changes (reaction: Cl* + H* → HCl(g); crystal: Ge; face: (001)-2×1; cover of the other sites: none; at the two atoms of one dimer (Ge–Cl and Ge–H))", "what_changes": "the strain", "here": "strained by −3.0% in its plane"}, {"series": "recombinative desorption, as the crystal changes (reaction: Cl* + H* → HCl(g); face: (001)-2×1; cover of the other sites: none; site: the two atoms of one dimer; strain: strained by −3.0% in its plane)", "what_changes": "the crystal", "here": "Ge, at the two atoms of one dimer (Ge–Cl and Ge–H)"}, {"series": "recombinative desorption, as the reaction changes (crystal: Ge; face: (001)-2×1; cover of the other sites: none; site: the two atoms of one dimer; strain: strained by −3.0% in its plane)", "what_changes": "the reaction", "here": "Cl* + H* → HCl(g), at the two atoms of one dimer (Ge–Cl and Ge–H)"}, {"series": "recombinative desorption, as the cover of the other sites changes (reaction: Cl* + H* → HCl(g); crystal: Ge; face: (001)-2×1; strain: strained by −3.0% in its plane; at the two atoms of one dimer (Ge–Cl and Ge–H))", "what_changes": "the cover of the other sites", "here": "none"}, {"series": "recombinative desorption, as the site changes (reaction: Cl* + H* → HCl(g); crystal: Ge; face: (001)-2×1; cover of the other sites: none; strain: strained by −3.0% in its plane)", "what_changes": "the site", "here": "at the two atoms of one dimer (Ge–Cl and Ge–H)"}], "method": {"slab": "The slab has 7 atomic layers, and was built, before its strain, at the bulk's r²SCAN+rVV10 lattice constants. Its lowest two layers are held, as is the underside's ending of H. The top's reconstruction and cover were chosen, and weren't tested against others. For this record DFT relaxed all but the 64 held atoms of the slab's 146 (Ge₁₁₂H₃₃Cl), in a periodic cell of 15.52 by 15.52 Å at 90° (2.41 nm²) that is 25 Å high.", "dft": "Plane-wave PAW DFT in our DFT code, with a cutoff of 510 eV (around which the plane waves fade out), the single k-point (0.25, 0.25), Gaussian smearing of 0.02 eV and a dipole correction. Each gas is one molecule in a box, at the same cutoff. Structures were converged on r²SCAN+rVV10's own forces, to 0.03 eV/Å unless a doubt says otherwise, by our optimiser, in which a learned potential only chooses the next point. Each energy is then a single point with a search for lower electronic states, magnetic ones included. The values in HSE06-D3(BJ), rev-vdW-DF2 and RPBE are such single points on r²SCAN+rVV10's structures, and not those methods' own minima or saddles. RPBE has no dispersion term, so can put a state that dispersion binds, as it does a large adsorbed molecule, far too high.", "search": "Paths were searched with the potential PET-MAD (PET-MAD-S 1.6, learned from r²SCAN without spin), with D3(BJ) added. From 3 choices of reacting atoms it relaxed 189 poses with the bonds half made, tried to climb from 3 of them to saddles, and drove the bonds from 20 other starts, and found 22 paths, repeats included. A first search's saddle tilted like both neighbouring dimers, and lay higher, so this path is from a second, with the bare dimers tilted the other way. One of the lowest paths was then tried in DFT. Each saddle has a negative curvature in DFT, and was followed down on both sides. A lower path, or another reaction altogether, may exist.", "zero_point_terms": "They are harmonic, from the vibrations of 8 atoms at and around the reacting bonds, with all the others held. Each is for r²SCAN+rVV10's own states, and needn't suit a method whose value is between others."}, "known_errors": ["This sort of step missed our check against measurements. Against 6 measured barriers to the desorption of H₂ from Si, Ge and diamond, and of HCl and HBr from Ge, with zero-point terms added and the lowest of our mechanisms for each, r²SCAN+rVV10 was off by 0.33 eV on average (15% of their mean size), and too high in 4. On the same structures the error was 0.34 eV (15%) in HSE06-D3(BJ), 0.43 eV (19%) in rev-vdW-DF2, 0.49 eV (21%) in RPBE. Of 8 differences over 0.3 eV between those cases, r²SCAN+rVV10 had the right sign in 8, and was off by 0.63 eV (39%) on average. Most of the references rest on desorption peaks with an assumed prefactor, and are uncertain by about 15%. The largest misses, on diamond, are each for one mechanism. ", "In 94 random steps of this kind, a second search with two to four times the tries found a path more than 0.1 eV lower, or one with no barrier, in 6, where barriers averaged 1.0 eV. Six slower ones hadn't ended, and neither search can find a mechanism that wasn't among its routes.", "On our structures, mostly of non-metals, VASP's single points repeated 133 of r²SCAN+rVV10's barriers to 0.008 eV on average (1% of their mean size), and 159 reaction energies to 0.012 eV (1%). A finer k-mesh moved such values by under 0.01 eV on average (under 1%), and by 0.17 eV at most.", "Energies are electronic ones, extrapolated to no smearing, with no zero-point, thermal or entropy terms and no spin–orbit coupling. They hold for this slab and coverage, and the slab's size wasn't varied for this case."], "reacting_bonds": {"site_and_mechanism": "the two groups join and leave", "bonds_to_form": ["Cl146–H145"], "bonds_to_break": ["Ge12–H145"], "pairs_that_the_search_drew_together": ["Ge11–H145"], "bonds_free_to_break_or_stay": ["Ge11–Cl146"]}, "outcome": "One saddle was found on the path. The path's largest rise is from the surface before the step to the products apart.", "values": [{"quantity": "barrier", "definition": "The energy of the saddle less that of the surface before the step.", "eV": {"r²SCAN+rVV10": 1.64, "HSE06-D3(BJ)": 1.65, "rev-vdW-DF2": 1.4, "RPBE": 1.43}, "agreement": "The slab's 3 methods with dispersion span 0.25 eV, or 15% of r²SCAN+rVV10's value.", "zero_point_term_to_add_eV": {"r²SCAN+rVV10": -0.08}}, {"quantity": "reverse barrier", "definition": "The energy of the saddle less that of the path's end.", "eV": {"r²SCAN+rVV10": 0.05, "HSE06-D3(BJ)": 0.12, "rev-vdW-DF2": 0.1, "RPBE": 0.16}, "agreement": "The slab's 3 methods with dispersion span 0.07 eV.", "zero_point_term_to_add_eV": {"r²SCAN+rVV10": -0.06}}, {"quantity": "largest rise", "definition": "Each method's own largest rise from one state to a later one, between the reactants and the products, among the states that it calculated. In r²SCAN+rVV10 it's from the surface before the step to the products apart.", "eV": {"r²SCAN+rVV10": 1.91, "HSE06-D3(BJ)": 1.87, "rev-vdW-DF2": 1.55, "RPBE": 1.43}, "agreement": "The slab's 3 methods with dispersion span 0.36 eV, or 19% of r²SCAN+rVV10's value.", "zero_point_term_to_add_eV": {"r²SCAN+rVV10": -0.06}}, {"quantity": "reaction energy", "definition": "The energy of the products apart less that of the surface before the step. It's negative where the step releases energy. The surface after is the lowest of 3 relaxed forms.", "eV": {"r²SCAN+rVV10": 1.91, "HSE06-D3(BJ)": 1.87, "rev-vdW-DF2": 1.55, "RPBE": 1.22}, "agreement": "The slab's 3 methods with dispersion agree on the sign, and span 0.36 eV, or 19% of r²SCAN+rVV10's value. RPBE, without dispersion, has the same sign as r²SCAN+rVV10.", "zero_point_term_to_add_eV": {"r²SCAN+rVV10": -0.06}}, {"quantity": "reaction energy before anything leaves", "definition": "The energy of the path's end less that of the surface before the step.", "eV": {"r²SCAN+rVV10": 1.59, "HSE06-D3(BJ)": 1.53, "rev-vdW-DF2": 1.3, "RPBE": 1.27}, "agreement": "The slab's 3 methods with dispersion agree on the sign, and span 0.29 eV, or 18% of r²SCAN+rVV10's value. RPBE, without dispersion, has the same sign as r²SCAN+rVV10.", "zero_point_term_to_add_eV": {"r²SCAN+rVV10": -0.02}}, {"quantity": "desorption energy of what leaves", "definition": "The energy of the products apart less that of the path's end. It includes the surface's relaxation afterwards, and no barrier to it was searched for.", "eV": {"r²SCAN+rVV10": 0.32, "HSE06-D3(BJ)": 0.34, "rev-vdW-DF2": 0.25, "RPBE": -0.04}, "agreement": "The slab's 3 methods with dispersion agree on the sign, and span 0.09 eV, or 28% of r²SCAN+rVV10's value. RPBE, without dispersion, has the opposite sign to r²SCAN+rVV10.", "zero_point_term_to_add_eV": {"r²SCAN+rVV10": -0.04}}], "rate_constants": {"about": "log₁₀ of rates in s⁻¹ over one saddle at one site, by harmonic transition-state theory. Each takes its method's energies, and r²SCAN+rVV10's quantum vibrations of the atoms that the zero-point terms cover, with those under 50 cm⁻¹ raised to that. The spread is that of the methods with dispersion. It isn't the whole error, since tunnelling, other paths, anharmonic motion and the other atoms' entropy are left out. None is given where a barrier is too low for the theory, or from a molecule that the method binds by under 3kT. They haven't been checked against measurements, and aren't rates of growth or etching.", "tables": [{"of": "From the surface before the step over the saddle. The products lie above this saddle, so the whole step can be far slower.", "rates": [{"celsius": 300, "log10_per_second": {"r²SCAN+rVV10": -0.8, "HSE06-D3(BJ)": -0.9, "rev-vdW-DF2": 1.4, "RPBE": 1.1}, "spread_in_decades": 2.3}, {"celsius": 400, "log10_per_second": {"r²SCAN+rVV10": 1.3, "HSE06-D3(BJ)": 1.2, "rev-vdW-DF2": 3.1, "RPBE": 2.9}, "spread_in_decades": 1.9}, {"celsius": 500, "log10_per_second": {"r²SCAN+rVV10": 2.8, "HSE06-D3(BJ)": 2.8, "rev-vdW-DF2": 4.4, "RPBE": 4.2}, "spread_in_decades": 1.6}]}, {"of": "Backwards from the path's end over the saddle. The molecule can desorb instead, so this doesn't rank gases by how readily they react.", "rates": [{"celsius": 300, "log10_per_second": {"r²SCAN+rVV10": null, "HSE06-D3(BJ)": 11.1, "rev-vdW-DF2": 11.3, "RPBE": null}}, {"celsius": 400, "log10_per_second": {"r²SCAN+rVV10": null, "HSE06-D3(BJ)": 11.1, "rev-vdW-DF2": 11.3, "RPBE": null}}, {"celsius": 500, "log10_per_second": {"r²SCAN+rVV10": null, "HSE06-D3(BJ)": 11.2, "rev-vdW-DF2": 11.3, "RPBE": null}}]}]}, "states": {"about": "All of these are r²SCAN+rVV10's, unless a key names another method. An atom's number is its place in the cell, and a bonded neighbour is any atom within about 1.3 times the sum of the covalent radii, which at a saddle can be a mere contact. Energies count from the surface before the step, with any arriving gas far away. An imaginary wavenumber is from DFT's curvature along a direction that the optimiser's model gave, so its size is a lower limit. Stiff vibrations are the harmonic ones above 1300 cm⁻¹, of the atoms around the reacting bonds alone. Bader's charges are left out where their basins were doubtful, and on a slab with covalent bonds between like atoms, where their signs can mislead. Löwdin's are on another scale, and are too positive by the electrons that their orbitals miss, as their mean shows. A slab's gap and edges are those of the whole thin slab at its k-points, surface states and underside included, so they aren't the material's own. Those points omit Γ, so they can overstate even the slab's gap, and serve only to compare states. Where a molecule has no bound empty level, its LUMO is a state of its box. The dipole is the whole cell's, and is positive where its positive end is on top.", "in_order": [{"state": "the surface before the step", "is": "a minimum", "energy_eV": 0.0, "lengths_Å": {"Cl146–H145": 3.86, "Ge12–H145": 1.53, "Ge11–H145": 3.43, "Ge11–Cl146": 2.19}, "stiff_vibrations_per_cm": [2075], "bonded_neighbours_Å": {"Ge11": "Cl146 2.19, Ge23 2.43, Ge27 2.43, Ge12 2.49", "Ge12": "H145 1.53, Ge28 2.42, Ge24 2.42, Ge11 2.49", "H145": "Ge12 1.53", "Cl146": "Ge11 2.19"}, "loewdin_charges_e": {"Ge11": 0.3, "Ge12": 0.11, "H145": -0.01, "Cl146": -0.27, "mean of all atoms": 0.03}, "gap_eV": {"r²SCAN+rVV10": 0.8, "HSE06-D3(BJ)": 1.18}, "band_edges_from_the_vacuum_eV": {"r²SCAN+rVV10": {"highest_filled": -5.14, "lowest_empty": -4.34}, "HSE06-D3(BJ)": {"highest_filled": -5.26, "lowest_empty": -4.09}}, "dipole_e_Å": -0.25}, {"state": "the path's start", "is": "a minimum", "energy_eV": 0.0, "lengths_Å": {"Cl146–H145": 3.87, "Ge12–H145": 1.53, "Ge11–H145": 3.43, "Ge11–Cl146": 2.19}}, {"state": "the saddle", "is": "a saddle", "energy_eV": 1.64, "lengths_Å": {"Cl146–H145": 1.46, "Ge12–H145": 1.99, "Ge11–H145": 2.53, "Ge11–Cl146": 2.58}, "angles_deg": {"Ge12–H145–Cl146": 142, "Ge11–Cl146–H145": 72}, "imaginary_wavenumber_per_cm": 229, "bonded_neighbours_Å": {"Ge11": "Ge27 2.42, Ge23 2.42, Ge12 2.52, Cl146 2.58", "Ge12": "Ge28 2.46, Ge24 2.46, Ge11 2.52", "H145": "Cl146 1.46", "Cl146": "H145 1.46, Ge11 2.58"}, "loewdin_charges_e": {"Ge11": 0.23, "Ge12": -0.13, "H145": 0.18, "Cl146": -0.12, "mean of all atoms": 0.03}, "gap_eV": {"r²SCAN+rVV10": 0.81, "HSE06-D3(BJ)": 1.18}, "dipole_e_Å": -0.11}, {"state": "the path's end", "is": "a minimum", "energy_eV": 1.59, "lengths_Å": {"Cl146–H145": 1.29, "Ge12–H145": 2.93, "Ge11–H145": 2.93, "Ge11–Cl146": 2.86}, "stiff_vibrations_per_cm": [2781], "bonded_neighbours_Å": {"Ge11": "Ge27 2.42, Ge23 2.42, Ge12 2.54", "Ge12": "Ge24 2.49, Ge28 2.49, Ge11 2.54", "H145": "Cl146 1.29", "Cl146": "H145 1.29"}, "loewdin_charges_e": {"Ge11": 0.21, "Ge12": -0.16, "H145": 0.27, "Cl146": -0.07, "mean of all atoms": 0.03}, "gap_eV": {"r²SCAN+rVV10": 0.8, "HSE06-D3(BJ)": 1.17}, "dipole_e_Å": 0.07}, {"state": "the surface after the step", "is": "a minimum", "bonded_neighbours_Å": {"Ge11": "Ge27 2.41, Ge23 2.41, Ge12 2.52", "Ge12": "Ge24 2.50, Ge28 2.50, Ge11 2.52"}, "loewdin_charges_e": {"Ge11": 0.21, "Ge12": -0.09, "mean of all atoms": 0.03}, "gap_eV": {"r²SCAN+rVV10": 0.78, "HSE06-D3(BJ)": 1.16}, "band_edges_from_the_vacuum_eV": {"r²SCAN+rVV10": {"highest_filled": -5.02, "lowest_empty": -4.24}, "HSE06-D3(BJ)": {"highest_filled": -5.12, "lowest_empty": -3.97}}, "dipole_e_Å": -0.09}, {"state": "the leaving gas", "is": "a molecule of HCl", "lengths_Å": {"Cl146–H145": 1.28}, "stiff_vibrations_per_cm": [2972], "bonded_neighbours_Å": {"H145": "Cl146 1.28", "Cl146": "H145 1.28"}, "loewdin_charges_e": {"H145": 0.28, "Cl146": -0.19, "mean of all atoms": 0.05}, "homo_lumo_gap_eV": {"r²SCAN+rVV10": 7.77, "HSE06-D3(BJ)": 8.29}}]}, "structures": {"about": "Positions in Å of the reacting groups and the atoms that hold them, with the vacuum along +z. The slab is periodic in its plane, so two bonded atoms may be printed a cell apart. The minima and saddles are r²SCAN+rVV10's.", "the path's start": "Ge11 8.38 7.76 15.43; Ge12 10.87 7.76 15.55; Ge23 7.84 5.68 14.29; Ge24 11.57 5.84 14.24; Ge27 7.84 9.83 14.29; Ge28 11.57 9.68 14.24; H145 11.45 7.76 16.97; Cl146 7.61 7.76 17.48", "the saddle": "Ge11 8.58 7.76 15.19; Ge12 11.02 7.76 15.81; Ge23 7.82 5.65 14.29; Ge24 11.58 5.91 14.28; Ge27 7.82 9.87 14.29; Ge28 11.58 9.61 14.29; H145 9.82 7.76 17.40; Cl146 8.41 7.76 17.76", "the path's end": "Ge11 8.68 7.76 15.16; Ge12 11.09 7.76 15.95; Ge23 7.83 5.67 14.29; Ge24 11.57 5.96 14.30; Ge27 7.83 9.85 14.29; Ge28 11.57 9.56 14.30; H145 9.06 7.76 18.07; Cl146 7.78 7.76 17.88"}, "run_times": ["relaxations with the learned potential PET-MAD and D3(BJ) (146 atoms): 36 s on 8 vCPUs (AMD EPYC).", "r²SCAN+rVV10 relaxation in our DFT code, with the learned potential PET-MAD choosing the steps, 8 runs (144 to 146 atoms): 98 to 283 s each on 16 vCPUs (AMD EPYC, Intel Xeon, Intel Xeon Platinum 8488C).", "r²SCAN+rVV10 single point in our DFT code, with a search for lower electronic states, 16 runs (144 to 146 atoms): 185 to 766 s each on 16 vCPUs (AMD EPYC, Intel Xeon).", "search for the step's paths with the learned potential PET-MAD and D3(BJ), 2 runs (146 atoms): 2,826 to 3,321 s each on 16 vCPUs (AMD EPYC).", "r²SCAN+rVV10 search for saddles and their ends in our DFT code, with the learned potential PET-MAD choosing the steps, 2 runs (146 atoms): 2,649 to 4,891 s each on 16 vCPUs (Intel Xeon).", "r²SCAN+rVV10 relaxation of a molecule in our DFT code, with the learned potential PET-MAD choosing the steps, 2 runs (2 atoms): 15 to 32 s each on 8 vCPUs (AMD EPYC, Intel Xeon).", "r²SCAN+rVV10 single point of a molecule in our DFT code, with a search for lower electronic states, 2 runs (2 atoms): 16 to 36 s each on 8 vCPUs (AMD EPYC 9755, Intel Xeon).", "rev-vdW-DF2 single point of a molecule in our DFT code, with a search for lower electronic states, 2 runs (2 atoms): 9 to 11 s each on 8 vCPUs (AMD EPYC, AMD EPYC 9755).", "RPBE single point of a molecule in our DFT code, with a search for lower electronic states, 2 runs (2 atoms): 5 to 6 s each on 8 vCPUs (AMD EPYC, AMD EPYC 9755).", "HSE06-D3(BJ) single point of a molecule in our DFT code, with a search for lower electronic states, 2 runs (2 atoms): 9 to 10 s each on 8 vCPUs (AMD EPYC, AMD EPYC 9755).", "rev-vdW-DF2 single point in our DFT code, with a search for lower electronic states, 2 runs (146 atoms): 325 to 602 s each on 16 vCPUs (Intel Xeon).", "RPBE single point in our DFT code, with a search for lower electronic states, 2 runs (146 atoms): 211 to 268 s each on 16 vCPUs (AMD EPYC, Intel Xeon).", "a run of our DFT code that needed more memory, 2 runs (144 to 146 atoms): 447 to 742 s each on 16 vCPUs (AMD EPYC).", "HSE06-D3(BJ) single point in our DFT code, with a search for lower electronic states (146 atoms): 4,035 s on 32 vCPUs (Intel Xeon).", "rev-vdW-DF2 single points on 3 structures in our DFT code, with a search for lower electronic states, 2 runs (146 atoms): 570 to 612 s each on 16 vCPUs (AMD EPYC, Intel Xeon).", "RPBE single points on 3 structures in our DFT code, with a search for lower electronic states, 2 runs (146 atoms): 397 to 571 s each on 16 vCPUs (AMD EPYC, Intel Xeon).", "HSE06-D3(BJ) single points on 3 structures in our DFT code, with a search for lower electronic states (146 atoms): 6,049 s on 32 vCPUs (AMD EPYC 9755).", "r²SCAN+rVV10 force constants by finite differences in our DFT code, 8 runs (144 to 146 atoms): 1,080 to 2,030 s each on 16 vCPUs (AMD EPYC, Intel Xeon).", "r²SCAN+rVV10 force constants by finite differences in our DFT code, 2 runs (2 atoms): 22 to 29 s each on 8 vCPUs (AMD EPYC, AMD EPYC 9755).", "HSE06-D3(BJ) single point in our DFT code, with a search for lower electronic states (146 atoms): 37 s on one H100.", "HSE06-D3(BJ) single points on 3 structures in our DFT code, with a search for lower electronic states (146 atoms): 103 s on one H100."]}